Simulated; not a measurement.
{"formula": "Mn2SiO4", "space_group": "Pnma", "property": "relaxed structure and ground state", "method": {"name": "vdW-DF3-opt2", "program": "VASP 6.6.1", "in_general": "The crystal is relaxed with density functional theory in VASP, a plane-wave PAW code, using vdW-DF3-opt2, a nonlocal van der Waals functional, with spin. DFT starts from a learned potential's guess (PET-MAD or PET-OMat) where that lies near the starting structure, and from the starting structure too where the guess goes far. A few collinear magnetic orders are tried wherever a moment survives, and the relaxation keeps the starting symmetry unless such an order lowers it. All this is at 0 K, for perfectly ordered crystals, without zero-point energy, spin–orbit coupling or a Hubbard U. VASP gives the energies, forces and stresses, and our own optimiser moves the atoms and the cell, with the stress corrected for the finite cutoff.", "caveats": ["This functional's exchange is a GGA's, which makes a magnetic insulator's gap far too narrow, or closes it. In our test rev-vdW-DF2 gave NiCl₂ 1.0 eV, where HSE06 gave 4.2."]}, "notes": ["This functional's exchange is a GGA's, which makes a magnetic insulator's gap far too narrow, or closes it. In our test rev-vdW-DF2 gave NiCl₂ 1.0 eV, where HSE06 gave 4.2."], "values": {"volume_Å3_per_atom": 11.46, "density_g_per_cm3": 4.18, "formation_energy_eV_per_atom": -2.08, "band_gap_eV": 1.23, "least_direct_gap_eV": 1.3, "magnetic_order": "antiferromagnetic", "net_spin_moment_μB_per_formula_unit": 0.0, "largest_atomic_spin_moment_μB": 4.1}, "structure": {"cell": {"a": 10.488, "b": 6.243, "c": 4.903}, "sites": [["Mn", "4a", 0, 0, 0], ["Mn", "4c", 0.2169, 0.25, 0.4818], ["Si", "4c", 0.4025, 0.25, 0.9267], ["O", "4c", 0.0487, 0.25, 0.712], ["O", "4c", 0.4057, 0.25, 0.2595], ["O", "8d", 0.1651, 0.5386, 0.2838]], "relaxed_in": "vdW-DF3-opt2", "starting_structure": "a measured one from the Crystallography Open Database", "before_relaxation": {"space_group": "Pnma", "cell": {"a": 10.6, "b": 6.258, "c": 4.903}, "sites": [["Mn", "4a", 0, 0, 0], ["Mn", "4c", 0.2197, 0.25, 0.488], ["Si", "4c", 0.4034, 0.25, 0.9275], ["O", "4c", 0.044, 0.25, 0.711], ["O", "4c", 0.4069, 0.25, 0.2577], ["O", "8d", 0.1636, 0.5417, 0.2874]]}}, "measured": ["Measured at an unlisted temperature: a = 10.600 Å, b = 6.258 Å and c = 4.903 Å (Yamazaki and Toraya, Journal of Applied Crystallography, 1999; COD 9015849). The relaxed volume is 1.3% smaller. In the measured cell, the relaxed fractional coordinates put every atom within 0.05 Å of its measured place."], "notes_on_the_results": {"notes": ["Relaxed Mn₂SiO₄: space group Pnma, 28 atoms in the primitive cell, 11.46 Å³ per atom, 4.18 g/cm³", "Neighbours: Mn1 has 6 O (2 at 2.17, 2 at 2.19 and 2 at 2.23 Å) [MnO₆ octahedron, angles 72 to 108°]. Mn2 has 6 O at 2.09 to 2.34 Å [MnO₆ octahedron, uneven bonds, angles 69 to 117°]. Si has 4 O (1 at 1.63, 2 at 1.65 and 1 at 1.68 Å) [SiO₄ tetrahedron, angles 103 to 116°]. O1 has 1 Si at 1.68 Å and 3 Mn (1 at 2.09 and 2 at 2.17 Å). O2 has 1 Si at 1.63 Å and 3 Mn (2 at 2.19 and 1 at 2.26 Å). O3 has 1 Si at 1.65 Å and 3 Mn (1 at 2.12, 1 at 2.23 and 1 at 2.34 Å). The shortest Mn–Si distance is 2.80 Å, Mn–Mn 3.12 Å and Si–Si 3.80 Å.", "Formation energy: −2.080 eV per atom, from antiferromagnetic fcc Mn (space group Fm-3m, not its usual form), Si (space group Fd-3m) and O₂ molecules.", "Magnetism: antiferromagnetic, with no net moment. Spins are parallel out to 3.36 Å, and opposed in all of the Mn1–Mn2 pairs at 3.63 Å and in all at 3.75 Å. The spins form alternating (001) layers, 2.5 Å apart. The moments within atomic spheres, whose radii are about 0.4 of each atom's shortest bond and so grow with it, are Mn1 ±4.10, Mn2 ±4.03, O1 ±0.04, O2 ±0.09 μB.", "This is the lowest state found from 35 collinear starts. On the structure relaxed from parallel spins, rougher runs with fewer k-points give the states these energies in meV per Mn, by the share of pairs that are opposed: this order (none of Mn1–Mn1 at 3.13 Å and all of Mn1–Mn2 at 3.67 Å), −70; all of Mn1–Mn1 at 3.13 Å, half of Mn1–Mn2 at 3.67 Å and all of Mn1–Mn1 at 5.83 Å, −69; all of Mn1–Mn1 at 3.13 Å, half of Mn1–Mn2 at 3.67 Å and half of Mn1–Mn1 at 5.83 Å, −68; parallel, 0. With each relaxed and with the full k-points, this state lies 75 meV per Mn below parallel spins. The list leaves out further states, from −68 up.", "By our own fit to the orders' energies, the Mn1–Mn1 pairs at 3.13 Å favour opposed spins, yet this order has them parallel. So a non-collinear order, which this search leaves out, is likely to be lower.", "Band gap (vdW-DF3-opt2): 1.23 eV, indirect, from the zone-boundary point k = (0, 0, 0.5) to Γ. The least direct gap is 1.30 eV, at Γ. Here k is in the reciprocal axes of the conventional cell."]}, "run_times": {"this_calculation": ["The learned potential PET-OMat, first guess at the structure, which DFT may not use (28 atoms): 11 s on 4 vCPUs (Intel Xeon).", "VASP, vdW-DF3-opt2 single point, 41 runs (spin-polarised): from 2.2 min (28 atoms, 36 k-points, light settings) to 11 min (56 atoms, 16 k-points, light settings) on 32 vCPUs, summing to 3.2 h.", "The learned potential PET-OMat, finite-difference Hessian to precondition DFT's relaxation, 3 runs (28 atoms): 9 to 13 s each on 4 vCPUs, summing to 32 s.", "VASP, vdW-DF3-opt2 relaxation, 3 runs (28 atoms, spin-polarised, 4 steps): from 6.2 min (18 k-points) to 14 min (36 k-points) on 32 vCPUs (AMD EPYC), summing to 30 min.", "VASP, vdW-DF3-opt2 single point with band energies (28 atoms, 72 k-points, bands at 109 k-points, spin-polarised): 16 min on 32 vCPUs (AMD EPYC).", "Together these used 127 vCPU-hours."]}}